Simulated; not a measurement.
{"formula": "Tl3CrTi2S6", "space_group": "C2/m", "property": "magnetic ground state among collinear orders", "method": {"name": "r²SCAN", "program": "dft", "known_error": "On metals of V to Ni other than oxides and halides in our tests, it told rightly whether a magnet has a net moment or is an antiferromagnet in 82 of 96, made strong magnets' net moments 14% too large on average, and gave moments to 13 of 22 that have no magnetic order. Its competing phases and elements may have used any of our builds. Put on one zero, their energies agreed within 0.13 meV per atom in nine of ten, but about one magnetic run in fifty ended in another state."}, "notes": ["The moments are spins alone, and a site's is that within a sphere whose radius is about 0.4 of its atom's shortest bond.", "The values with spin–orbit coupling rest on a further run, with no atom moved and the spins started along c. All the others leave it out.", "Plain r²SCAN's moments in the antiferromagnetic metals that we tested were about right where the measured ones are large, but 1 to 2 μB too high where those are about 2 μB or less. Plain r²SCAN also gives moments, small or large, to many metals that have no magnetic order.", "Without a U, r²SCAN can turn an insulating sulfide or selenide with moments into a metal, as r²SCAN did GaV₄S₈ in our tests, though most such metals had no gap in HSE06 either."], "caution": "Some of these results are doubtful; see the notes after them.", "values": {"magnetic_order": "antiferromagnetic", "kind_of_order_is_decided_in_this_method": false, "net_moment_μB_per_formula_unit": 0.0, "site_moments_μB": {"Cr": [2.64, -2.64], "Ti": [0.17, -0.17]}, "with_spin_orbit": {"sizes_of_spin_moments_μB": {"Cr": 2.65, "Ti": 0.13}}, "without_it_on_the_same_k_points": {"sizes_of_spin_moments_μB": {"Cr": 2.64, "Ti": 0.17}}, "list_of_orders": [{"order": "the ground state's order (spins opposed in none of the Cr–Cr pairs at 6.00 Å and all at 8.20 Å)", "energy_meV_per_magnetic_atom": -7.0}, {"order": "parallel spins", "energy_meV_per_magnetic_atom": 0}, {"order": "spins opposed in 2/3 of the Cr–Cr pairs at 6.00 Å and none at 8.20 Å", "energy_meV_per_magnetic_atom": 17.0}, {"order": "spins opposed in 2/3 of the Cr–Cr pairs at 6.00 Å and all at 8.20 Å", "energy_meV_per_magnetic_atom": 18.5}]}, "structure": {"cell": {"a": 6.007, "b": 10.4, "c": 10.167, "beta": 126.41}, "sites": [["Tl", "2a", 0, 0, 0], ["Tl", "4g", 0, 0.3334, 0], ["Cr", "2d", 0, 0.5, 0.5], ["Ti", "4h", 0, 0.1667, 0.5], ["S", "4i", 0.3406, 0, 0.6693], ["S", "8j", 0.3348, 0.3353, 0.6693]], "relaxed_in": "r²SCAN", "starting_structure": "a calculated one from the Alexandria database"}, "ground_state": {"method": "r²SCAN", "program": "dft", "energy_above_hull_meV_per_atom": 18}, "notes_on_the_results": {"notes": ["By their coarse meshes of k-points, the list's energies can be several meV off.", "The crystal's relaxation moved far from the starting structure.", "The crystal's structure is within 0.1 Å of space group P-31m.", "The magnetic order is undecided, since the lowest states are too close to rank with confidence. One of them has a net moment of 2.6 μB per formula unit, and the values are for another. Spins are parallel out to 6.01 Å, and opposed in all of the Cr–Cr pairs at 8.18 Å and in all at 10.14 Å. The spins form alternating (001) layers, 8.2 Å apart. With its spins parallel, the net moment is 2.61 μB per formula unit, which counts the spin outside the spheres too.", "This is the lowest state found from 12 collinear starts. The list's distances and energies, per Cr, are from rougher runs with fewer k-points, on one structure close to the final one. With the two compared states relaxed and with the full k-points, this state lies 1.8 meV per Cr below parallel spins."]}}